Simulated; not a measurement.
{"case": "C in place of As at the interface of TiN(001) on In₀.₅Ga₀.₅As(001)", "method": "The results below are calculated by density functional theory, and not measured. Each follows the name of its functional. The learned potential PET-MAD relaxed 76 starting structures. From its lowest and displacements of the best, r²SCAN in our DFT code (PAW, 500 eV, Gaussian smearing of 0.1 eV) relaxed 15 to 0.02 eV/Å on a shifted 3×3 k-mesh, and gave the listed sites' values on 5×5. The slab has a dipole correction. Its two ends are held, at the distance that PET-MAD's relaxation or else the clean cell gave, unless r²SCAN's stress across it was over 0.3 GPa and so reset that. HSE06, also in our DFT code, ran on the whole cell at r²SCAN's structures. Its value is its difference from r²SCAN on 2×2, added to r²SCAN's. Taking that on 2×2 with another shift instead moves the energies and shifts that are given by up to 0.07 eV. For 2 of HSE06's sites our DFT code warned that a state with a gap or unpaired electrons might lie lower, which wasn't pursued. Band edges are the bulk crystal's in the same functional, placed in the cell by the potential at its atoms. For the lower density, only each region's lowest site, and any undistorted rival of a distorted one, were relaxed again by r²SCAN in a wider cell, with spin where they had it and values on 3×3. The meshes leave a change of under about 0.03 eV between the densities unresolved. A site has spin only where a moment is given. Nothing has spin–orbit coupling.", "check_against_measurements": "Too few measurements were found to check this method on compounds: r²SCAN missed 5 measured shifts of the barrier, all but one by hydrogen at an unknown density, by 0.06 eV (root mean square), against 0.14 eV for guessing no change. At contacts on Si and Ge the same method failed its checks of both segregation energies and shifts. No measurement tested a segregation or partition energy at a contact on a compound, which site is lowest, the barriers themselves, or any value in HSE06 or at the lower density.", "numerical_checks": "In 24 cases at contacts, r²SCAN single points in VASP came within 0.08 eV of our DFT code's for one segregation energy each and any shift, and a finer k-mesh moved those by up to 0.04 eV. A longer search found no lower site for that energy but for a form of Se in Si that only a dense sheet can take. A slab thinner by a fifth moved four dopants' energies at one contact by up to 0.07 eV from the semiconductor's interior and 0.13 eV from the metal's.", "limits": "This is one ordered interface at 0 K, with one dopant atom in each cell. It has no steps, dislocations, vacancies, clusters or second phases, which can dominate a real sample, and nothing tests whether so much of the dopant would dissolve.", "interface": "Calculated figures here are r²SCAN's, unless another method is named. TiN (rock salt, space group Fm-3m, with a = 4.23 Å before straining) is laid with its (001) face on In₀.₅Ga₀.₅As(001), and its [0 1 0] direction along the semiconductor's [1 1 0]. The semiconductor has r²SCAN's own lattice, and the contact is strained to fit it, by −1.5% both along that direction and across it, with a shear strain of 0.4%. That leaves it under a mean compression of 7.6 GPa, which a relaxed film lacks. That stress raises a dopant's energy inside the contact by about 0.24 eV for each 5 Å³ that it adds, and does the opposite for one that shrinks the crystal. This orientation was picked because it fits a small cell, and needn't be the one in which a real film grows. The InGaAs is an ordered stand-in for the random alloy, with In and Ga in alternate (010) planes, so that every As has two of each. The In₀.₅Ga₀.₅As ends in a plane of 4 As, with 2 bonds between those atoms. The next plane has 8 Ti and 8 N, and the one over it 8 Ti and 8 N. The bonds from the semiconductor to the contact, up to 1.2 times the sum of the covalent radii, are 4 As–Ti of 2.78 to 2.81 Å. The slab has 29 Å of the semiconductor under 15 Å of the contact. The contact's far face is held on the strained crystal's sites, and is bare. Hydrogen closes 6 of the 8 bonds of the semiconductor's far face, and lone pairs fill the rest. In r²SCAN the Fermi level lies 0.24 eV inside the bulk's conduction band. The bands stay nearly flat in this thin slab, while in a thick crystal electrons would fill that band and bend it. The learned potential PET-MAD searched over where each crystal ends and how the two lie, and r²SCAN relaxed 3 of its lowest structures. The lowest of those was taken, with chemical potentials in the middle of their range. Short anneals with that potential then found no lower arrangement of the same atoms. The search may have missed a lower structure, and kept only abrupt ones, so any mixing or further reaction of the two crystals is left out. The structure wasn't compared with a measured one.", "definitions": "The segregation energy is that of the cell with C on the lowest site found at the interface, less that with it on the lowest found in one side's interior, both in place of As. It is negative where the dopant prefers the interface, which reaches from about 4.7 Å under the boundary to 4.5 Å over it. The boundary is the height at which In₀.₅Ga₀.₅As, below, meets TiN. The energies in sites count from that lowest site at the interface. Every cell is neutral and has one dopant, so in an interior too the dopants form a sheet. Its carriers can pass to the other side, 1 to 2 nm away, so that reference isn't a bulk crystal's at a set Fermi level. The shift is the doped cell's barrier for electrons less the clean cell's, from the electrostatic potential at the deep atoms of each side, so that it includes any band bending in the first 1 to 2 nm. The barrier for holes changes by as much the other way. A barrier lies between the Fermi level and a band edge of bulk In₀.₅Ga₀.₅As, and is negative where the Fermi level is in that band. It wasn't tried in place of Ga, In, Ti or N or as an interstitial, where it may lie lower.", "warnings": ["HSE06 had a coarse k-mesh here, on which other contacts' shifts were up to about 0.1 eV off.", "Some of these results are doubtful; see the notes after them."], "dopant_density_in_1e14_per_cm2": 1.44, "segregation_energy_eV": {"from the interior of In₀.₅Ga₀.₅As": {"r2SCAN": -0.64, "HSE06": -0.81}}, "electron_barrier_shift_eV": {"r2SCAN": 0.64, "HSE06": 0.84}, "lowest_site_at_the_interface": {"relaxed_in": "r2SCAN", "place": "the third atomic layer of In₀.₅Ga₀.₅As", "sort": "in place of As", "height_over_the_boundary_A": -4.4, "neighbours": "2 Ga at 2.00 to 2.01 Å and 2 In at 2.22 to 2.24 Å", "replaces_atom": 74}, "barriers_eV": {"r2SCAN": {"clean": {"for electrons": -0.29, "for holes": 0.58}, "doped": {"for electrons": 0.35, "for holes": -0.06}}, "HSE06": {"clean": {"for electrons": -0.26, "for holes": 0.89}, "doped": {"for electrons": 0.58, "for holes": 0.05}}}, "at_a_lower_density_in_r2SCAN": {"dopant_density_in_1e14_per_cm2": 0.72, "segregation_energy_eV": {"from the interior of In₀.₅Ga₀.₅As": -0.62}, "electron_barrier_shift_eV": 0.48, "neighbours_at_the_interface": "2 Ga at 2.00 Å and 2 In at 2.21 to 2.23 Å"}, "sites": [{"relaxed_in": "r2SCAN", "place": "the interior of In₀.₅Ga₀.₅As", "sort": "in place of As", "height_over_the_boundary_A": -16.0, "neighbours": "2 Ga at 2.04 Å and 2 In at 2.24 to 2.25 Å", "replaces_atom": 40, "counts_as_the_interface": false, "energy_eV": {"r2SCAN": 0.64, "HSE06": 0.81}, "raises_the_upper_ends_levels_against_the_lowers_by_eV": {"r2SCAN": -0.69}}, {"relaxed_in": "r2SCAN", "place": "the seventh atomic layer of In₀.₅Ga₀.₅As", "sort": "in place of As", "height_over_the_boundary_A": -10.1, "neighbours": "2 Ga at 2.03 to 2.04 Å and 2 In at 2.24 to 2.25 Å", "replaces_atom": 48, "counts_as_the_interface": false, "energy_eV": {"r2SCAN": 0.46}, "raises_the_upper_ends_levels_against_the_lowers_by_eV": {"r2SCAN": -0.63}}, {"relaxed_in": "r2SCAN", "place": "the third atomic layer of In₀.₅Ga₀.₅As", "sort": "in place of As", "height_over_the_boundary_A": -4.4, "neighbours": "2 Ga at 2.00 to 2.01 Å and 2 In at 2.22 to 2.24 Å", "replaces_atom": 74, "counts_as_the_interface": true, "energy_eV": {"r2SCAN": 0.0, "HSE06": 0.0}, "electron_barrier_shift_eV": {"r2SCAN": 0.64, "HSE06": 0.84}}, {"relaxed_in": "r2SCAN", "place": "the first atomic layer of In₀.₅Ga₀.₅As", "sort": "in place of As", "height_over_the_boundary_A": -1.2, "neighbours": "1 Ga at 2.09 Å, 1 As at 2.12 Å, 1 Ti at 2.13 Å and 1 In at 2.33 Å", "replaces_atom": 88, "counts_as_the_interface": true, "energy_eV": {"r2SCAN": 0.73}, "electron_barrier_shift_eV": {"r2SCAN": 0.19}}, {"relaxed_in": "r2SCAN", "place": "the first atomic layer of In₀.₅Ga₀.₅As", "sort": "in place of As", "height_over_the_boundary_A": -1.2, "neighbours": "1 Ti at 1.91 Å, 1 Ga at 1.99 Å and 1 In at 2.23 Å", "replaces_atom": 78, "moved_off_that_site_A": 0.9, "largest_move_of_another_atom_A": 0.7, "counts_as_the_interface": true, "energy_eV": {"r2SCAN": 0.73}, "electron_barrier_shift_eV": {"r2SCAN": 0.6}}, {"relaxed_in": "r2SCAN", "place": "the first atomic layer of In₀.₅Ga₀.₅As", "sort": "in place of As", "height_over_the_boundary_A": -1.2, "neighbours": "1 Ga at 2.09 Å, 1 Ti at 2.12 Å, 1 As at 2.13 Å and 1 In at 2.34 Å", "replaces_atom": 78, "counts_as_the_interface": true, "energy_eV": {"r2SCAN": 0.76}, "electron_barrier_shift_eV": {"r2SCAN": 0.18}}], "change_in_an_electrons_potential_energy": {"about": "In r²SCAN, with the dopant on that lowest site: the median over the other atoms in slices of 4 Å, against the deep atoms of In₀.₅Ga₀.₅As.", "height_over_the_boundary_A": [-30, -26, -22, -18, -14, -10, -6, -2, 2, 7, 10, 13, 16], "eV": [-0.02, -0.01, -0.01, 0.01, 0.03, 0.07, 0.14, -0.07, -0.65, -0.65, -0.64, -0.64, -0.64]}, "structures": {"about": "Cartesian positions in Å, both relaxed in r²SCAN. The doped one has the lowest site at the interface, and began from PET-MAD's relaxed structure. Atoms count from 1.", "cell": [[5.8729, 5.9222, 0.0], [-5.8729, 5.9222, 0.0], [0.0, 0.0, 65.7324]], "boundary_z": 40.46, "held_atoms": [1, 2, 3, 5, 15, 16, 17, 19, 29, 30, 31, 32, 33, 34, 145, 146, 147, 148, 155, 156, 157, 158, 165, 166, 167, 168, 175, 176, 177, 178, 185, 186, 187, 188, 195, 196, 197, 198, 205, 206, 207, 208, 215, 216, 217, 218], "clean": ["As -1.790 4.450 9.630", "As -4.232 7.402 10.061", "Ga 3.041 5.800 11.385", "As 1.421 4.546 12.761", "In -0.166 3.129 11.199", "As -1.401 7.288 12.746", "Ga -5.851 5.936 14.253", "As 4.384 4.557 15.666", "In -2.946 8.852 14.189", "As 1.488 7.284 15.711", "Ga -2.927 5.911 17.165", "As -4.407 4.554 18.622", "In -0.008 8.893 17.142", "As 4.415 7.282 18.626", "As 4.080 4.446 9.630", "As 1.642 7.404 10.060", "Ga -2.832 5.800 11.387", "As -4.452 4.545 12.762", "In -0.167 9.051 11.200", "As 4.471 7.288 12.744", "Ga 0.023 5.935 14.254", "As -1.487 4.555 15.666", "In 2.928 8.851 14.189", "As -4.387 7.285 15.711", "Ga 2.946 5.911 17.170", "As 1.465 4.554 18.628", "In -0.009 2.971 17.146", "As -1.458 7.282 18.620", "H -0.756 5.536 9.392", "H -3.301 8.143 9.139", "H -4.896 6.559 9.008", "H 5.113 5.532 9.387", "H 2.575 8.150 9.145", "H 0.983 6.566 9.000", "Ga 0.003 5.923 20.096", "As -1.471 4.559 21.559", "In 2.936 8.878 20.089", "As -4.396 7.278 21.566", "Ga 2.941 5.917 23.021", "As 1.473 4.555 24.486", "In 0.002 2.959 23.020", "As -1.463 7.281 24.512", "Ga 5.866 5.928 25.967", "As 4.393 4.570 27.439", "In 2.932 2.965 25.968", "As 1.487 7.266 27.439", "Ga -2.932 5.918 28.858", "As -4.389 4.551 30.315", "In 0.004 8.880 28.866", "As 4.413 7.277 30.432", "Ga -0.048 5.965 31.835", "In -2.965 2.989 31.849", "Ga -5.865 5.919 20.096", "As 4.409 4.552 21.557", "In -2.934 8.874 20.089", "As 1.469 7.284 21.564", "Ga -2.932 5.917 23.042", "As -4.403 4.555 24.512", "In 0.002 8.881 23.038", "As 4.407 7.281 24.485", "Ga 0.015 5.910 25.967", "As -1.447 4.540 27.433", "In 2.948 8.870 25.968", "As -4.418 7.296 27.434", "Ga 2.940 5.918 28.947", "As 1.468 4.559 30.432", "In 0.004 2.957 28.948", "As -1.476 7.286 30.315", "Ga -5.816 5.872 31.835", "In -2.899 8.848 31.849", "As -1.523 4.620 33.316", "As -4.341 7.217 33.316", "Ga 2.941 5.919 34.579", "As 1.567 4.490 35.988", "In 0.004 2.958 34.610", "As -1.420 7.214 36.494", "Ga -0.234 0.237 37.658", "As 3.912 5.074 39.121", "In 2.867 3.040 37.737", "As 1.971 6.764 39.122", "As -1.385 10.414 33.303", "As 1.393 7.345 33.304", "Ga -2.932 5.919 34.936", "As -4.444 4.623 36.494", "In 0.004 8.880 34.971", "As 4.315 7.348 35.988", "Ga 0.244 5.679 37.658", "As -0.820 3.924 39.094", "In 3.015 8.798 37.737", "As 0.830 1.992 39.094", "Ti -1.435 4.424 41.794", "N 2.943 5.920 41.914", "Ti -2.934 2.962 43.940", "N 1.474 4.440 43.949", "Ti 1.471 7.404 46.086", "N 0.006 2.959 46.102", "Ti -1.462 1.480 41.945", "N -2.934 8.885 41.802", "Ti 2.943 5.920 43.961", "N -4.397 7.400 43.930", "Ti 1.475 4.439 46.045", "N -5.866 5.920 46.092", "Ti 1.447 1.494 41.794", "N 0.006 8.881 41.759", "Ti -5.861 5.915 43.945", "N -1.463 7.402 43.918", "Ti -1.458 10.358 46.086", "N -2.930 5.920 46.082", "Ti -4.394 4.434 41.916", "N 0.006 5.920 41.825", "Ti 0.006 8.881 43.929", "N -1.463 4.441 43.930", "Ti -1.463 7.401 46.025", "N -2.930 2.959 46.090", "Ti 1.490 7.372 41.794", "N 0.006 2.959 41.908", "Ti 0.001 5.925 43.945", "N -1.462 1.478 43.949", "Ti -1.466 4.443 46.083", "N 2.943 5.920 46.103", "Ti 1.475 4.439 41.945", "N -5.866 5.920 41.825", "Ti 0.006 2.959 43.960", "N -1.460 10.361 43.933", "Ti -1.462 1.479 46.045", "N -2.930 8.881 46.090", "Ti 4.395 4.468 41.793", "N -2.930 5.920 41.757", "Ti -2.927 8.879 43.940", "N -4.397 4.439 43.918", "Ti -4.395 7.397 46.083", "N 0.006 8.881 46.082", "Ti -1.466 7.406 41.916", "N -2.927 2.955 41.802", "Ti -2.930 5.920 43.928", "N 1.473 7.402 43.933", "Ti -4.398 4.439 46.025", "N 0.006 5.921 46.092", "Ti 0.006 5.920 48.234", "N -1.462 1.479 48.194", "Ti -1.462 4.440 50.305", "N 2.943 5.920 50.356", "Ti -2.930 2.959 52.462", "N 1.475 4.440 52.470", "Ti 1.475 7.401 54.603", "N 0.007 2.959 54.603", "Ti 0.006 5.920 56.732", "N -1.462 1.478 56.732", "Ti 0.006 2.959 48.236", "N -1.461 10.361 48.196", "Ti -1.462 1.479 50.330", "N -2.930 8.881 50.353", "Ti 2.943 5.920 52.465", "N -4.398 7.401 52.465", "Ti 1.475 4.440 54.603", "N -5.866 5.920 54.603", "Ti 0.006 2.959 56.732", "N -1.462 10.362 56.732", "Ti -2.930 8.881 48.235", "N -4.398 4.440 48.183", "Ti -4.398 7.401 50.305", "N 0.007 8.881 50.352", "Ti -5.866 5.920 52.463", "N -1.462 7.401 52.470", "Ti -1.462 10.362 54.603", "N -2.930 5.920 54.603", "Ti -2.930 8.881 56.732", "N -4.398 4.439 56.732", "Ti -2.930 5.920 48.234", "N 1.474 7.402 48.197", "Ti -4.398 4.440 50.329", "N 0.006 5.920 50.353", "Ti 0.007 8.881 52.462", "N -1.462 4.440 52.465", "Ti -1.462 7.401 54.603", "N -2.930 2.959 54.603", "Ti -2.930 5.920 56.732", "N 1.475 7.401 56.732", "Ti -2.930 2.959 48.235", "N 1.475 4.440 48.194", "Ti 1.474 7.401 50.305", "N 0.007 2.959 50.356", "Ti 0.006 5.920 52.463", "N -1.462 1.479 52.470", "Ti -1.462 4.440 54.603", "N 2.943 5.920 54.603", "Ti -2.930 2.959 56.732", "N 1.475 4.439 56.732", "Ti 2.943 5.920 48.236", "N -4.397 7.400 48.196", "Ti 1.475 4.440 50.330", "N -5.866 5.920 50.353", "Ti 0.007 2.959 52.464", "N -1.461 10.362 52.465", "Ti -1.462 1.479 54.603", "N -2.930 8.881 54.603", "Ti 2.943 5.920 56.732", "N -4.398 7.400 56.732", "Ti -5.866 5.920 48.234", "N -1.462 7.401 48.183", "Ti -1.461 10.362 50.304", "N -2.930 5.920 50.352", "Ti -2.930 8.881 52.462", "N -4.398 4.440 52.470", "Ti -4.398 7.401 54.603", "N 0.007 8.881 54.603", "Ti -5.866 5.920 56.732", "N -1.462 7.401 56.732", "Ti 0.006 8.881 48.234", "N -1.463 4.440 48.196", "Ti -1.462 7.401 50.330", "N -2.930 2.959 50.353", "Ti -2.930 5.920 52.462", "N 1.475 7.401 52.465", "Ti -4.398 4.440 54.603", "N 0.007 5.920 54.603", "Ti 0.006 8.881 56.732", "N -1.462 4.439 56.732"], "doped": ["As -1.790 4.450 9.913", "As -4.232 7.402 10.344", "Ga 3.041 5.800 11.668", "As 1.420 4.546 13.046", "In -0.166 3.129 11.482", "As -1.404 7.289 13.032", "Ga -5.856 5.933 14.540", "As 4.378 4.555 15.956", "In -2.951 8.850 14.477", "As 1.480 7.283 16.000", "Ga -2.937 5.907 17.458", "As -4.418 4.551 18.919", "In -0.018 8.890 17.435", "As 4.403 7.279 18.919", "As 4.080 4.446 9.913", "As 1.642 7.404 10.343", "Ga -2.832 5.800 11.670", "As -4.454 4.546 13.046", "In -0.167 9.051 11.483", "As 4.469 7.289 13.030", "Ga 0.017 5.933 14.540", "As -1.495 4.554 15.955", "In 2.922 8.849 14.476", "As -4.394 7.283 16.000", "Ga 2.936 5.908 17.460", "As 1.454 4.551 18.918", "In -0.019 2.966 17.437", "As -1.470 7.279 18.913", "H -0.756 5.536 9.675", "H -3.301 8.143 9.422", "H -4.896 6.559 9.290", "H 5.113 5.532 9.670", "H 2.575 8.150 9.428", "H 0.983 6.566 9.283", "Ga -0.011 5.916 20.390", "As -1.484 4.553 21.855", "In 2.922 8.870 20.388", "As -4.414 7.276 21.862", "Ga 2.918 5.906 23.326", "As 1.453 4.549 24.804", "In -0.012 2.957 23.325", "As -1.485 7.274 24.807", "Ga 5.844 5.917 26.261", "As 4.383 4.561 27.739", "In 2.916 2.947 26.281", "As 1.458 7.274 27.741", "Ga -2.982 5.891 29.189", "As -4.419 4.546 30.711", "In 0.002 8.899 29.196", "As 4.385 7.269 30.707", "Ga -0.078 5.958 32.106", "In -2.957 2.932 32.196", "Ga -5.881 5.915 20.394", "As 4.389 4.547 21.854", "In -2.949 8.869 20.383", "As 1.453 7.276 21.861", "Ga -2.951 5.911 23.335", "As -4.423 4.549 24.801", "In -0.018 8.873 23.333", "As 4.387 7.274 24.781", "Ga -0.018 5.909 26.280", "As -1.489 4.534 27.738", "In 2.923 8.863 26.261", "As -4.444 7.274 27.737", "Ga 2.913 5.909 29.230", "As 1.443 4.552 30.703", "In -0.022 2.950 29.233", "As -1.500 7.277 30.591", "Ga -5.901 5.905 32.193", "In -2.922 8.836 32.116", "As -1.492 4.591 33.606", "As -4.399 7.289 33.627", "Ga 2.678 5.696 35.051", "C 1.525 4.540 36.223", "In 0.203 3.196 35.045", "As -1.440 7.219 36.678", "Ga -0.235 0.259 37.744", "As 3.890 5.069 39.164", "In 2.731 3.220 37.565", "As 1.978 6.731 39.161", "As -1.508 10.431 33.626", "As 1.384 7.262 33.605", "Ga -2.926 5.950 35.115", "As -4.453 4.622 36.645", "In -0.035 8.861 35.140", "As 4.318 7.343 36.076", "Ga 0.405 5.558 37.534", "As -0.761 3.945 39.131", "In 3.038 8.800 37.811", "As 0.870 2.033 39.132", "Ti -1.427 4.428 41.748", "N 2.948 5.922 41.927", "Ti -2.928 2.962 43.942", "N 1.478 4.441 43.937", "Ti 1.475 7.405 46.088", "N 0.010 2.960 46.102", "Ti -1.458 1.480 41.925", "N -2.928 8.885 41.818", "Ti 2.947 5.922 43.960", "N -4.393 7.401 43.925", "Ti 1.477 4.440 46.042", "N -5.863 5.921 46.089", "Ti 1.456 1.498 41.749", "N 0.011 8.883 41.754", "Ti -5.858 5.918 43.945", "N -1.459 7.403 43.912", "Ti -1.456 10.360 46.088", "N -2.927 5.921 46.081", "Ti -4.389 4.436 41.910", "N 0.007 5.925 41.841", "Ti 0.011 8.883 43.932", "N -1.459 4.442 43.923", "Ti -1.460 7.403 46.017", "N -2.927 2.960 46.087", "Ti 1.493 7.372 41.750", "N 0.010 2.959 41.919", "Ti 0.006 5.926 43.947", "N -1.458 1.479 43.938", "Ti -1.462 4.444 46.086", "N 2.946 5.921 46.103", "Ti 1.477 4.442 41.920", "N -5.859 5.921 41.832", "Ti 0.010 2.960 43.958", "N -1.456 10.362 43.929", "Ti -1.458 1.480 46.040", "N -2.927 8.883 46.089", "Ti 4.397 4.465 41.753", "N -2.925 5.922 41.753", "Ti -2.925 8.881 43.944", "N -4.393 4.440 43.912", "Ti -4.392 7.399 46.086", "N 0.010 8.882 46.082", "Ti -1.463 7.408 41.910", "N -2.922 2.958 41.811", "Ti -2.926 5.921 43.931", "N 1.477 7.403 43.927", "Ti -4.394 4.440 46.016", "N 0.009 5.922 46.090", "Ti 0.009 5.921 48.226", "N -1.459 1.479 48.194", "Ti -1.461 4.440 50.309", "N 2.945 5.921 50.353", "Ti -2.929 2.960 52.463", "N 1.476 4.440 52.471", "Ti 1.475 7.401 54.603", "N 0.007 2.959 54.603", "Ti 0.006 5.920 56.732", "N -1.462 1.478 56.732", "Ti 0.009 2.960 48.232", "N -1.459 10.362 48.200", "Ti -1.460 1.479 50.334", "N -2.928 8.882 50.350", "Ti 2.944 5.921 52.462", "N -4.397 7.401 52.466", "Ti 1.475 4.440 54.603", "N -5.866 5.920 54.603", "Ti 0.006 2.959 56.732", "N -1.462 10.362 56.732", "Ti -2.928 8.882 48.228", "N -4.396 4.440 48.181", "Ti -4.396 7.401 50.309", "N 0.008 8.882 50.349", "Ti -5.865 5.920 52.464", "N -1.461 7.401 52.472", "Ti -1.462 10.362 54.603", "N -2.930 5.920 54.603", "Ti -2.930 8.881 56.732", "N -4.398 4.439 56.732", "Ti -2.928 5.921 48.233", "N 1.477 7.402 48.200", "Ti -4.396 4.440 50.332", "N 0.008 5.921 50.350", "Ti 0.007 8.882 52.457", "N -1.461 4.440 52.466", "Ti -1.462 7.401 54.603", "N -2.930 2.959 54.603", "Ti -2.930 5.920 56.732", "N 1.475 7.401 56.732", "Ti -2.927 2.960 48.228", "N 1.477 4.441 48.195", "Ti 1.476 7.402 50.309", "N 0.008 2.960 50.353", "Ti 0.007 5.921 52.464", "N -1.461 1.479 52.471", "Ti -1.462 4.440 54.603", "N 2.943 5.920 54.603", "Ti -2.930 2.959 56.732", "N 1.475 4.439 56.732", "Ti 2.945 5.921 48.232", "N -4.395 7.401 48.199", "Ti 1.476 4.440 50.334", "N -5.865 5.921 50.350", "Ti 0.007 2.959 52.461", "N -1.461 10.362 52.466", "Ti -1.462 1.479 54.603", "N -2.930 8.881 54.603", "Ti 2.943 5.920 56.732", "N -4.398 7.400 56.732", "Ti -5.864 5.921 48.227", "N -1.460 7.402 48.182", "Ti -1.460 10.362 50.309", "N -2.928 5.921 50.348", "Ti -2.929 8.882 52.463", "N -4.397 4.440 52.472", "Ti -4.398 7.401 54.603", "N 0.007 8.881 54.603", "Ti -5.866 5.920 56.732", "N -1.462 7.401 56.732", "Ti 0.009 8.882 48.233", "N -1.460 4.441 48.199", "Ti -1.460 7.402 50.333", "N -2.929 2.960 50.350", "Ti -2.929 5.921 52.457", "N 1.475 7.401 52.466", "Ti -4.398 4.440 54.603", "N 0.007 5.920 54.603", "Ti 0.006 8.881 56.732", "N -1.462 4.439 56.732"]}, "notes_on_the_results": {"warnings": ["In r²SCAN the Fermi level of the clean and doped cells lies at or past a band edge of In₀.₅Ga₀.₅As. Carriers then limit the shift, which depends on the method's gap and the slab's thickness.", "In HSE06 the Fermi level of the clean cell lies at or past a band edge of In₀.₅Ga₀.₅As. Carriers then limit the shift, which depends on the method's gap and the slab's thickness.", "In r²SCAN a site about halfway to the interior of In₀.₅Ga₀.₅As differs from the like site there by −0.18 eV, so that reference depends on its depth or its neighbours."]}, "run_times": ["r²SCAN relaxation in our DFT code, 18 runs (218 atoms): 419 to 1,181 s each on 32 vCPUs (AMD EPYC).", "search of the dopant's sites with the learned potential PET-MAD (218 atoms): 307 s on 16 vCPUs (Intel Xeon).", "r²SCAN single point in our DFT code, 10 runs (218 atoms): 417 to 793 s each on 32 vCPUs (AMD EPYC).", "HSE06 single point in our DFT code, 6 runs (218 atoms): 255 to 543 s each on 60 vCPUs (Intel Xeon).", "r²SCAN single point in our DFT code, 6 runs (218 atoms): 194 to 264 s each on 16 vCPUs (AMD EPYC).", "run in our DFT code that needed a larger machine, 2 runs (218 atoms): 574 to 589 s each on 60 vCPUs (Intel Xeon).", "r²SCAN relaxation in our DFT code, 3 runs (436 atoms): 819 to 912 s each on 60 vCPUs (AMD EPYC, Intel Xeon).", "r²SCAN single point in our DFT code, 3 runs (436 atoms): 800 to 1,410 s each on 60 vCPUs (Intel Xeon).", "r²SCAN band edges of a bulk crystal in our DFT code, 2 runs (4 atoms): 7 to 10 s each on 16 vCPUs (AMD EPYC).", "HSE06 band edges of a bulk crystal in our DFT code (4 atoms): 16 s on 16 vCPUs (AMD EPYC)."]}